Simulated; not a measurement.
{"material": "YSb on 4H-SiC(0001)", "family": "contacts to silicon carbide", "design": {"semiconductor": "4H-SiC", "face": "(0001)", "contact": "YSb"}, "name": "YSb on 4H-SiC(0001)", "semiconductor": "4H-SiC", "semiconductor_face": "(0001)", "contact": "YSb", "contact_structure": "rock salt", "contact_space_group": "Fm-3m", "spin": "none, so any magnetic order is left out", "terminating_element": null, "segregated_element": null, "method": "Periodic cells of alternating semiconductor and contact, each with two interfaces and its own orientation of the contact, which takes the strain. The learned potential PET-MAD chose each cell's endings and arrangement. Our DFT code then relaxed all but the semiconductor's middle in r²SCAN (PAW, 480 eV). A barrier joins r²SCAN's Fermi level to the bulk's HSE06 band edges through the electrostatic potential in that middle, with spin–orbit coupling in the valence edge. It is the named face's, and the interface energy is the mean of that face's and the opposite one's. The interface energy is against the bulk semiconductor and the strained contact, whose strain energy is the learned potential's, at the chemical potentials given, which are in the middle of any range that is left free, and against the pure element for any added atoms. That with no reservoir has each cell at the potentials that favour it least, of those that the two crystals allow. A relaxation has settled once its forces are under 0.12 eV/Å and the next step promises under 0.03 eV, or once they are under 0.35 eV/Å and two steps have gained under 0.03 eV.", "check_against_measurements": {"summary": "This method failed its comparison with measurements on such contacts. Against 8 published barriers of cleanly laid or reacted contacts on bare 6H-SiC, it was 0.39 eV off (root mean square), and 0.18 eV too high on average. Seven more, on oxygen-covered 3C-SiC, were 0.71 eV too low. Over all 15, the difference between two contacts was 0.51 eV off, which is worse than the 0.41 eV of predicting none, and had the right sign in only 12 of 23 pairs that differ by 0.2 eV or more. Most compounds, and interface energies, are unchecked. The calculated gaps are 0.11 to 0.14 eV under the measured ones in Hara's thesis (Kyoto University). So these values are this method's, and aren't known to be a real contact's.", "properties": {}}, "notes": ["with one cell, the barrier is that of the arrangement found, and another search could give a different one", "on this polar face the barrier is rough, as the potential's slope in the semiconductor's middle is followed in a straight line to the face", "every interface is clean and at 0 K; the search lets the outer 3 to 4 Å of each crystal mix, which for a reactive metal can take up most or all of the contact, as that may be only 11 Å thick", "the search is short and can miss the lowest arrangement, and the barriers have no image lowering or band bending", "the k-mesh is shifted to leave out the zone's centre, so states at a band's very edge aren't sampled; a negative barrier means that the Fermi level lies in the band, and its size is rough", "VASP supplied the band edges' small steps from the k-mesh to the true extrema, and the spin–orbit shift", "the search could add or remove outer atoms, so the element that meets the contact needn't be the one that usually ends this face"], "electron_barrier_eV": 1.26, "hole_barrier_eV": 1.88, "hse06_band_gap_eV": 3.14, "interface_energy_J_per_m2": 1.7, "interface_energy_with_no_reservoir_J_per_m2": 2.51, "values_are": "means over the cells", "cells_without_a_result": 0, "barrier_standard_error_eV": 0.27, "barrier_standard_error_is": "from the 0.27 eV by which such a contact's cells usually scatter", "chemical_potentials_against_the_elements_eV": {"Si": -0.36, "C": -0.36, "Y": -1.42, "Sb": -1.42}, "cells": [{"contact_face": "(111)", "contact_strains_percent": [5.1, 5.1], "area_angstrom2": 73.7, "formula": "C81Sb16Si82Y21", "electron_barrier_eV": 1.26, "hole_barrier_eV": 1.88, "interface_energy_J_per_m2": 1.7, "rough_electron_barrier_at_the_opposite_face_eV": 1.96, "k_mesh": [4, 4, 1], "largest_force_eV_per_angstrom": 0.08, "relaxation_settled": true, "thickest_mixed_layer_angstrom": 0.0, "contact_atoms": 37, "contact_atoms_over_3.6_angstrom_from_the_semiconductors": 27, "structure_from_the_learned_potential": {"lattice_angstrom": [[9.227, 0.0, 0.0], [-4.614, 7.991, 0.0], [-0.002, 1.775, 39.039]], "species": ["Sb", "Sb", "Sb", "Sb", "Y", "Y", "Y", "Y", "Y", "C", "C", "C", "C", "C", "C", "C", "C", "C", "Si", "Si", "Si", "Si", "Si", "Si", "Si", "Si", "Si", "C", "C", "C", "C", "C", "C", "C", "C", "C", "Si", "Si", "Si", "Si", "Si", "Si", "Si", "Si", "Si", "C", "C", "C", "C", "C", "C", "C", "C", "C", "Si", "Si", "Si", "Si", "Si", "Si", "Si", "Si", "Si", "C", "C", "C", "C", "C", "C", "C", "C", "C", "Si", "Si", "Si", "Si", "Si", "Si", "Si", "Si", "Si", "C", "C", "C", "C", "C", "C", "C", "C", "C", "Si", "Si", "Si", "Si", "Si", "Si", "Si", "Si", "Si", "C", "C", "C", "C", "C", "C", "C", "C", "C", "Si", "Si", "Si", "Si", "Si", "Si", "Si", "Si", "Si", "C", "C", "C", "C", "C", "C", "C", "C", "C", "Si", "Si", "Si", "Si", "Si", "Si", "Si", "Si", "Si", "C", "C", "C", "C", "C", "C", "C", "C", "C", "Si", "Si", "Si", "Si", "Si", "Si", "Si", "Si", "Si", "C", "C", "C", "C", "C", "C", "C", "C", "C", "Si", "Si", "Si", "Si", "Si", "Si", "Si", "Si", "Si", "Si", "Y", "Y", "Y", "Y", "Sb", "Sb", "Sb", "Sb", "Y", "Y", "Y", "Y", "Sb", "Sb", "Sb", "Sb", "Y", "Y", "Y", "Y", "Sb", "Sb", "Sb", "Sb", "Y", "Y", "Y", "Y"], "cartesian_positions_angstrom": [[-3.08, 7.105, -14.455], [3.764, 3.155, -14.014], [1.538, 7.016, -14.011], [-0.698, 3.156, -14.015], [1.528, 4.437, -12.322], [6.15, 1.776, -12.237], [-1.339, 6.091, -12.2], [4.399, 6.088, -12.205], [1.533, 1.126, -12.198], [-3.08, 5.335, -10.533], [-1.55, 7.984, -10.536], [-4.61, 7.983, -10.535], [3.04, 5.305, -10.431], [0.029, 5.306, -10.432], [1.534, 2.7, -10.431], [7.612, 2.62, -10.363], [4.684, 2.619, -10.362], [6.148, 0.082, -10.358], [0.042, 7.149, -9.822], [-1.561, 4.374, -9.82], [4.63, 4.373, -9.82], [3.138, 1.788, -9.822], [3.027, 7.149, -9.822], [-0.069, 1.789, -9.821], [-3.08, 7.102, -9.81], [1.535, 4.436, -9.652], [6.148, 1.774, -9.584], [-3.077, 7.101, -7.908], [-1.547, 4.443, -7.899], [-0.01, 7.105, -7.9], [4.62, 4.444, -7.899], [3.073, 1.764, -7.9], [3.083, 7.105, -7.9], [-0.0, 1.764, -7.9], [1.536, 4.437, -7.813], [6.15, 1.774, -7.742], [-1.538, 6.213, -7.27], [4.613, 6.214, -7.27], [1.537, 0.886, -7.27], [1.537, 6.234, -7.246], [3.093, 3.539, -7.245], [-0.019, 3.539, -7.245], [6.15, 3.568, -7.222], [4.596, 0.876, -7.223], [7.705, 0.876, -7.222], [1.538, 6.222, -5.351], [4.605, 0.882, -5.334], [3.082, 3.547, -5.35], [4.614, 6.215, -5.363], [7.698, 0.882, -5.334], [6.152, 3.561, -5.334], [-1.539, 6.215, -5.363], [1.538, 0.886, -5.363], [-0.006, 3.547, -5.35], [3.08, 7.1, -4.724], [6.151, 1.775, -4.728], [4.614, 4.443, -4.724], [-3.076, 7.102, -4.735], [0.004, 1.772, -4.724], [-1.538, 4.443, -4.724], [-0.004, 7.1, -4.724], [3.072, 1.772, -4.724], [1.538, 4.439, -4.733], [3.076, 7.103, -2.836], [6.152, 1.776, -2.836], [4.614, 4.44, -2.836], [-3.076, 7.103, -2.836], [0.0, 1.776, -2.836], [-1.538, 4.44, -2.836], [0.0, 7.103, -2.836], [3.076, 1.776, -2.836], [1.538, 4.44, -2.836], [0.0, 0.0, -2.205], [7.69, 2.664, -2.205], [6.152, 5.327, -2.205], [-1.538, 7.991, -2.205], [1.538, 2.664, -2.205], [0.0, 5.327, -2.205], [1.538, 7.991, -2.205], [4.614, 2.664, -2.205], [3.076, 5.327, -2.205], [0.0, 0.0, -0.312], [7.69, 2.664, -0.312], [6.152, 5.327, -0.312], [-1.538, 7.991, -0.312], [1.538, 2.664, -0.312], [0.0, 5.327, -0.312], [1.538, 7.991, -0.312], [4.614, 2.664, -0.312], [3.076, 5.327, -0.312], [3.076, 7.103, 0.312], [6.152, 1.776, 0.312], [4.614, 4.44, 0.312], [-3.076, 7.103, 0.312], [0.0, 1.776, 0.312], [-1.538, 4.44, 0.312], [0.0, 7.103, 0.312], [3.076, 1.776, 0.312], [1.538, 4.44, 0.312], [3.076, 7.103, 2.199], [6.152, 1.776, 2.199], [4.614, 4.44, 2.199], [-3.076, 7.103, 2.199], [0.0, 1.776, 2.199], [-1.538, 4.44, 2.199], [0.0, 7.103, 2.199], [3.076, 1.776, 2.199], [1.538, 4.44, 2.199], [1.538, 6.215, 2.83], [4.614, 0.888, 2.83], [3.076, 3.552, 2.83], [4.614, 6.215, 2.83], [7.69, 0.888, 2.83], [6.152, 3.552, 2.83], [-1.538, 6.215, 2.83], [1.538, 0.888, 2.83], [0.0, 3.552, 2.83], [1.538, 6.217, 4.714], [4.62, 0.89, 4.73], [3.079, 3.558, 4.73], [4.612, 6.212, 4.729], [7.684, 0.89, 4.729], [6.153, 3.553, 4.74], [-1.536, 6.212, 4.73], [1.539, 0.889, 4.73], [-0.003, 3.558, 4.73], [3.069, 7.1, 5.339], [6.152, 1.781, 5.367], [4.617, 4.439, 5.367], [-3.075, 7.095, 5.339], [-0.008, 1.782, 5.338], [-1.54, 4.44, 5.367], [0.008, 7.1, 5.34], [3.084, 1.782, 5.338], [1.538, 4.45, 5.34], [3.063, 7.096, 7.222], [1.539, 4.457, 7.223], [0.014, 7.098, 7.224], [-3.075, 7.093, 7.227], [-0.01, 1.784, 7.227], [3.088, 1.784, 7.226], [4.62, 4.438, 7.284], [-1.543, 4.438, 7.283], [6.152, 1.784, 7.284], [1.539, 2.685, 7.806], [4.597, 7.983, 7.806], [-1.521, 7.984, 7.809], [3.073, 5.332, 7.887], [1.539, 7.988, 7.886], [0.005, 5.332, 7.886], [4.612, 2.665, 7.914], [-1.535, 2.665, 7.913], [-3.075, 5.332, 7.914], [1.538, 2.701, 9.67], [4.582, 7.976, 9.669], [-1.509, 7.975, 9.674], [3.08, 5.325, 9.786], [0.0, 5.329, 9.785], [1.537, 7.99, 9.785], [4.597, 2.654, 9.879], [-3.076, 5.349, 9.877], [-1.524, 2.656, 9.878], [2.99, 1.729, 10.291], [0.083, 1.728, 10.289], [-3.079, 7.202, 10.293], [1.539, 4.439, 10.46], [3.078, 7.102, 10.46], [-0.002, 7.104, 10.461], [4.587, 4.457, 10.521], [-1.504, 4.464, 10.509], [6.15, 1.735, 10.511], [1.528, 0.897, 12.141], [-1.168, 2.454, 12.846], [4.194, 2.438, 12.876], [-3.089, 5.808, 12.878], [1.529, 6.221, 12.959], [1.522, 0.882, 14.645], [6.143, 0.856, 14.684], [-0.746, 4.909, 14.685], [3.798, 4.91, 14.69], [3.807, 7.532, 16.369], [6.148, 3.551, 16.36], [-0.75, 7.535, 16.361], [1.53, 3.577, 16.358], [-3.084, 6.226, 18.04], [-0.772, 2.22, 18.043], [1.526, 6.216, 18.064], [3.83, 2.221, 18.041], [6.145, 0.864, 19.773], [3.819, 4.894, 19.773], [1.534, 0.888, 19.75], [-0.754, 4.894, 19.774], [3.871, 7.57, 21.502], [6.144, 3.554, 21.462], [-0.809, 7.57, 21.506], [1.532, 3.517, 21.504], [3.949, 2.279, 23.222], [1.536, 6.218, 23.011], [-0.881, 2.283, 23.218], [-3.081, 6.092, 23.22]]}, "structure_relaxed_in_r2scan": {"lattice_angstrom": [[9.227, 0.0, 0.0], [-4.614, 7.991, 0.0], [-0.009, 1.789, 39.095]], "species": ["Sb", "Sb", "Sb", "Sb", "Y", "Y", "Y", "Y", "Y", "C", "C", "C", "C", "C", "C", "C", "C", "C", "Si", "Si", "Si", "Si", "Si", "Si", "Si", "Si", "Si", "C", "C", "C", "C", "C", "C", "C", "C", "C", "Si", "Si", "Si", "Si", "Si", "Si", "Si", "Si", "Si", "C", "C", "C", "C", "C", "C", "C", "C", "C", "Si", "Si", "Si", "Si", "Si", "Si", "Si", "Si", "Si", "C", "C", "C", "C", "C", "C", "C", "C", "C", "Si", "Si", "Si", "Si", "Si", "Si", "Si", "Si", "Si", "C", "C", "C", "C", "C", "C", "C", "C", "C", "Si", "Si", "Si", "Si", "Si", "Si", "Si", "Si", "Si", "C", "C", "C", "C", "C", "C", "C", "C", "C", "Si", "Si", "Si", "Si", "Si", "Si", "Si", "Si", "Si", "C", "C", "C", "C", "C", "C", "C", "C", "C", "Si", "Si", "Si", "Si", "Si", "Si", "Si", "Si", "Si", "C", "C", "C", "C", "C", "C", "C", "C", "C", "Si", "Si", "Si", "Si", "Si", "Si", "Si", "Si", "Si", "C", "C", "C", "C", "C", "C", "C", "C", "C", "Si", "Si", "Si", "Si", "Si", "Si", "Si", "Si", "Si", "Si", "Y", "Y", "Y", "Y", "Sb", "Sb", "Sb", "Sb", "Y", "Y", "Y", "Y", "Sb", "Sb", "Sb", "Sb", "Y", "Y", "Y", "Y", "Sb", "Sb", "Sb", "Sb", "Y", "Y", "Y", "Y"], "cartesian_positions_angstrom": [[-3.077, 7.101, -14.452], [3.778, 3.142, -14.045], [1.529, 7.036, -14.045], [-0.717, 3.143, -14.042], [1.54, 4.441, -12.333], [6.15, 1.776, -12.254], [-1.323, 6.093, -12.158], [4.406, 6.091, -12.155], [1.543, 1.135, -12.162], [-3.076, 5.345, -10.517], [-1.553, 7.983, -10.517], [-4.6, 7.983, -10.516], [3.038, 5.308, -10.424], [0.037, 5.306, -10.426], [1.536, 2.706, -10.425], [7.616, 2.622, -10.363], [4.686, 2.622, -10.363], [6.151, 0.084, -10.363], [0.051, 7.158, -9.816], [-1.56, 4.368, -9.816], [4.635, 4.368, -9.815], [3.147, 1.793, -9.816], [3.025, 7.158, -9.815], [-0.073, 1.792, -9.817], [-3.076, 7.104, -9.792], [1.538, 4.439, -9.654], [6.152, 1.776, -9.59], [-3.076, 7.103, -7.897], [-1.545, 4.445, -7.896], [-0.009, 7.106, -7.896], [4.62, 4.446, -7.896], [3.073, 1.767, -7.897], [3.084, 7.106, -7.896], [0.001, 1.767, -7.896], [1.538, 4.439, -7.818], [6.151, 1.776, -7.752], [-1.536, 6.214, -7.266], [4.612, 6.215, -7.266], [1.537, 0.89, -7.266], [1.538, 6.234, -7.248], [3.092, 3.542, -7.249], [-0.016, 3.542, -7.248], [6.151, 3.567, -7.226], [4.6, 0.88, -7.226], [7.703, 0.88, -7.226], [1.538, 6.222, -5.35], [4.605, 0.883, -5.335], [3.083, 3.547, -5.35], [4.615, 6.216, -5.358], [7.699, 0.882, -5.335], [6.152, 3.562, -5.335], [-1.538, 6.215, -5.359], [1.538, 0.887, -5.359], [-0.006, 3.548, -5.35], [3.08, 7.102, -4.725], [6.152, 1.776, -4.73], [4.615, 4.444, -4.725], [-3.075, 7.103, -4.734], [0.004, 1.773, -4.725], [-1.539, 4.444, -4.725], [-0.004, 7.102, -4.725], [3.072, 1.772, -4.725], [1.538, 4.439, -4.735], [3.076, 7.103, -2.836], [6.152, 1.776, -2.836], [4.614, 4.44, -2.836], [-3.076, 7.103, -2.836], [0.0, 1.776, -2.836], [-1.538, 4.44, -2.836], [0.0, 7.103, -2.836], [3.076, 1.776, -2.836], [1.538, 4.44, -2.836], [0.0, 0.0, -2.205], [7.69, 2.664, -2.205], [6.152, 5.327, -2.205], [-1.538, 7.991, -2.205], [1.538, 2.664, -2.205], [0.0, 5.327, -2.205], [1.538, 7.991, -2.205], [4.614, 2.664, -2.205], [3.076, 5.327, -2.205], [0.0, 0.0, -0.312], [7.69, 2.664, -0.312], [6.152, 5.327, -0.312], [-1.538, 7.991, -0.312], [1.538, 2.664, -0.312], [0.0, 5.327, -0.312], [1.538, 7.991, -0.312], [4.614, 2.664, -0.312], [3.076, 5.327, -0.312], [3.076, 7.103, 0.312], [6.152, 1.776, 0.312], [4.614, 4.44, 0.312], [-3.076, 7.103, 0.312], [0.0, 1.776, 0.312], [-1.538, 4.44, 0.312], [0.0, 7.103, 0.312], [3.076, 1.776, 0.312], [1.538, 4.44, 0.312], [3.076, 7.103, 2.199], [6.152, 1.776, 2.199], [4.614, 4.44, 2.199], [-3.076, 7.103, 2.199], [0.0, 1.776, 2.199], [-1.538, 4.44, 2.199], [0.0, 7.103, 2.199], [3.076, 1.776, 2.199], [1.538, 4.44, 2.199], [1.538, 6.215, 2.83], [4.614, 0.888, 2.83], [3.076, 3.552, 2.83], [4.614, 6.215, 2.83], [7.69, 0.888, 2.83], [6.152, 3.552, 2.83], [-1.538, 6.215, 2.83], [1.538, 0.888, 2.83], [0.0, 3.552, 2.83], [1.539, 6.215, 4.709], [4.621, 0.889, 4.729], [3.08, 3.556, 4.729], [4.612, 6.21, 4.729], [7.684, 0.889, 4.729], [6.153, 3.551, 4.738], [-1.534, 6.209, 4.729], [1.539, 0.888, 4.729], [-0.003, 3.557, 4.729], [3.067, 7.098, 5.34], [6.152, 1.78, 5.369], [4.618, 4.438, 5.368], [-3.075, 7.094, 5.337], [-0.008, 1.781, 5.337], [-1.541, 4.437, 5.369], [0.01, 7.098, 5.34], [3.084, 1.78, 5.337], [1.538, 4.45, 5.34], [3.061, 7.095, 7.218], [1.538, 4.458, 7.218], [0.016, 7.095, 7.219], [-3.076, 7.092, 7.223], [-0.01, 1.782, 7.223], [3.086, 1.782, 7.223], [4.621, 4.436, 7.287], [-1.543, 4.436, 7.289], [6.152, 1.784, 7.29], [1.538, 2.688, 7.802], [4.593, 7.98, 7.802], [-1.517, 7.98, 7.802], [3.07, 5.331, 7.894], [1.539, 7.985, 7.896], [0.006, 5.331, 7.896], [4.607, 2.661, 7.914], [-1.531, 2.66, 7.915], [-3.076, 5.336, 7.913], [1.537, 2.701, 9.661], [4.582, 7.975, 9.662], [-1.506, 7.974, 9.661], [3.077, 5.327, 9.776], [-0.002, 5.327, 9.783], [1.539, 7.995, 9.783], [4.592, 2.653, 9.891], [-3.077, 5.353, 9.892], [-1.517, 2.653, 9.895], [2.986, 1.725, 10.25], [0.09, 1.725, 10.253], [-3.075, 7.207, 10.248], [1.541, 4.44, 10.498], [3.078, 7.101, 10.498], [-0.0, 7.105, 10.497], [4.577, 4.462, 10.522], [-1.506, 4.46, 10.522], [6.151, 1.739, 10.522], [1.543, 0.882, 12.126], [-1.185, 2.462, 12.782], [4.261, 2.468, 12.778], [-3.081, 5.735, 12.779], [1.531, 6.221, 12.992], [1.535, 0.897, 14.626], [6.148, 0.893, 14.675], [-0.774, 4.887, 14.676], [3.854, 4.881, 14.68], [3.808, 7.534, 16.37], [6.142, 3.558, 16.411], [-0.742, 7.534, 16.367], [1.533, 3.596, 16.372], [-3.081, 6.232, 18.06], [-0.76, 2.217, 18.05], [1.534, 6.221, 18.073], [3.829, 2.218, 18.061], [6.153, 0.88, 19.78], [3.834, 4.893, 19.783], [1.534, 0.889, 19.772], [-0.76, 4.89, 19.779], [3.848, 7.562, 21.505], [6.146, 3.558, 21.479], [-0.793, 7.563, 21.5], [1.528, 3.541, 21.502], [3.916, 2.266, 23.229], [1.527, 6.215, 23.094], [-0.849, 2.269, 23.231], [-3.077, 6.136, 23.228]]}}], "notes_on_the_results": {"notes": ["the search could add or remove atoms at the chemical potentials given, as if from a reservoir, and the interface energy includes what that gained; had the two crystals been their only source, with pure elements left over, the same cells would give 2.51 J/m², or less if those elements reacted in turn"]}, "run_times": ["structure search with the learned potential PET-MAD (200 atoms): 1,036 s on 16 vCPUs (AMD EPYC).", "r²SCAN relaxation in our DFT code (200 atoms): 263 s on 16 vCPUs (Intel Xeon).", "r²SCAN single point in our DFT code (200 atoms): 1,150 s on 16 vCPUs (Intel Xeon)."]}